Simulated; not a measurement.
{"formula": "MgPd3Ga2", "space_group": "P4/mmm", "property": "relaxed structure and formation energy", "method": {"name": "r²SCAN", "program": "dft", "known_error": "On alloys and other crystals with few anions or none in our tests, it missed measured formation enthalpies by 0.05 eV per atom and volumes by 1.5% on average. Its competing phases and elements may have used any of our builds. Put on one zero, their energies agreed within 0.13 meV per atom in nine of ten, but about one magnetic run in fifty ended in another state."}, "notes": ["A learned potential took the relaxation's first steps, and DFT finished it. No distortion of lower symmetry was looked for, except any that an order of spins or orbitals brings, so the crystal may be unstable against one.", "The hull is built from a list of measured and predicted phases of these elements, in the same method. Most of those were relaxed by a learned potential and then loosely by DFT, which in a few left the potential's cell as it was.", "In our tests the cohesive energies of 22 transition metals missed by 0.4 eV per atom on average, and a compound carries its elements' errors in proportion.", "The states at the Fermi level are averaged over about 0.1 eV.", "A label such as Pd1 counts that element's sites, in the structure's order.", "The formation energy is relative to hcp Mg, fcc Pd (ferromagnetic in r²SCAN, unlike the real metal; the moments lower that metal by about 10 meV per Pd atom) and α-Ga."], "caution": "Some of these results are doubtful; see the notes after them.", "structure": {"cell": {"a": 3.068, "c": 9.54}, "sites": [["Mg", "1a", 0, 0, 0], ["Pd", "1d", 0.5, 0.5, 0.5], ["Pd", "2h", 0.5, 0.5, 0.1864], ["Ga", "2g", 0, 0, 0.3368]], "relaxed_in": "r²SCAN", "before_relaxation": {"source": "a calculated one from the Alexandria database", "space_group": "P4/mmm", "cell": {"a": 3.11, "c": 9.569}, "sites": [["Mg", "1a", 0, 0, 0], ["Pd", "1d", 0.5, 0.5, 0.5], ["Pd", "2h", 0.5, 0.5, 0.184], ["Ga", "2g", 0, 0, 0.3357]]}}, "values": {"formation_energy_eV_per_atom": -0.645, "energy_above_hull_meV_per_atom": 47, "cohesive_energy_eV_per_atom": 3.93, "band_gap_eV": 0.0, "states_at_fermi_level_per_eV_per_atom": 0.35, "unenhanced_sommerfeld_coefficient_mJ_per_K2_per_mol_of_atoms": 0.82, "density_g_per_cm3": 8.93, "volume_Å3_per_atom": 14.97, "magnetic_order": "none", "dimensions_of_bonding": 3, "is_polar": false, "nearest_neighbours_Å": {"Pd–Ga": 2.6, "Mg–Pd": 2.8}, "neighbours": {"Mg": "8 Pd at 2.80 Å and 4 Mg at 3.07 Å", "Pd1": "8 Ga at 2.67 Å and 6 Pd (2 at 2.99 and 4 at 3.07 Å)", "Pd2": "4 Ga at 2.60 Å, 4 Mg at 2.80 Å and 5 Pd (1 at 2.99 and 4 at 3.07 Å)", "Ga": "8 Pd (4 at 2.60 and 4 at 2.67 Å) and 5 Ga (4 at 3.07 and 1 at 3.11 Å)"}, "shortest_distances_of_other_pairs_Å": {"Mg–Ga": 3.21}, "lowest_mixture_of_other_formulas": [{"formula": "MgPd2Ga", "space_group": "Fm-3m", "share_of_atoms": 0.667, "formation_energy_eV_per_atom": -0.71, "structure_is_from": "the Materials Project"}, {"formula": "PdGa", "space_group": "P2_13", "share_of_atoms": 0.333, "formation_energy_eV_per_atom": -0.656, "structure_is_from": "the Materials Project"}], "energy_above_that_mixture_meV_per_atom": 47}, "notes_on_the_results": {"notes": ["Another structure of this formula, one from Alexandria in space group P-3m1, lies 23 meV per atom below the crystal. That structure has a formation energy of −0.668 eV per atom and 14.8 Å³ per atom, and is listed with 12 atoms in its primitive cell. On its own mesh of k-points, that structure's gap is zero in r²SCAN.", "No lower state came from starting with parallel spins."]}, "run_times": {"relaxation_and_ground_state": ["The learned potential PET-MAD, first guess at the structure, which DFT may not use (6 atoms): 10 s on 4 vCPUs (AMD EPYC).", "r²SCAN single point, 5 runs (6 atoms): from 6 s (128 k-points, spin-polarised) to 15 s (972 k-points) on 4 vCPUs (Intel Xeon), summing to 49 s.", "r²SCAN relaxation (6 atoms, 432 k-points, 4 steps): 16 s on 4 vCPUs (Intel Xeon).", "r²SCAN single point with band energies (6 atoms, 486 k-points, bands at 234 k-points): 23 s on 4 vCPUs (Intel Xeon).", "Together these used 6.5 vCPU-minutes."]}}